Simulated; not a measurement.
{"formula": "ZnSO4", "space_group": "I-4", "property": "relaxed structure and formation energy", "method": {"name": "r²SCAN", "program": "dft", "known_error": "On oxides and halides in our tests, it missed measured formation enthalpies by 0.07 eV per atom and volumes by 1% on average. Its competing phases and elements may have used any of our builds. Put on one zero, their energies agreed within 0.13 meV per atom in nine of ten, but about one magnetic run in fifty ended in another state."}, "notes": ["A learned potential took the relaxation's first steps, and DFT finished it. No distortion of lower symmetry was looked for, except any that an order of spins or orbitals brings, so the crystal may be unstable against one.", "The hull is built from a list of measured and predicted phases of these elements, in the same method. Most of those were relaxed by a learned potential and then loosely by DFT, which in a few left the potential's cell as it was.", "The formation energy is relative to hcp Zn, orthorhombic S₈ and O₂ molecules.", "The gap in r²SCAN is typically 20 to 30% too narrow, by our tests."], "values": {"formation_energy_eV_per_atom": -1.553, "energy_above_hull_meV_per_atom": 15, "cohesive_energy_eV_per_atom": 4.18, "band_gap_eV": 5.33, "gap_is_direct": false, "least_direct_gap_eV": 5.91, "density_g_per_cm3": 2.99, "volume_Å3_per_atom": 14.94, "magnetic_order": "none", "dimensions_of_bonding": 3, "is_polar": false, "nearest_neighbours_Å": {"S–O": 1.48, "Zn–O": 1.94}, "neighbours": {"Zn": "4 O at 1.94 Å [ZnO₄ tetrahedron, angles 107 to 116°]", "S": "4 O at 1.48 Å", "O": "1 S at 1.48 Å and 1 Zn at 1.94 Å (S–O–Zn 128°)"}, "lowest_mixture_of_other_formulas": [{"formula": "Zn3O(SO4)2", "space_group": "P2_1/m", "share_of_atoms": 0.583, "formation_energy_eV_per_atom": -1.571, "structure_is_from": "the Materials Project"}, {"formula": "ZnS2O7", "space_group": "P-1", "share_of_atoms": 0.417, "formation_energy_eV_per_atom": -1.439, "structure_is_by_analogy": true}], "energy_above_that_mixture_meV_per_atom": -37}, "measured": ["Measured on ZnSO4 (Pnma): cohesive energy 2389 kJ/mol (standard enthalpy of atomisation at 298 K).", "Measured on ZnSO4 (Pnma): cohesive energy 2389 kJ/mol (atomisation enthalpy at 298 K).", "Measured on ZnSO4 (Pnma): cohesive energy 4.1267 eV per atom (standard enthalpy of atomisation at 298 K).", "Measured on ZnSO4 (orthorhombic, Pnma): density 3.8 g/cm³ (298 K).", "Measured on ZnSO4 (Pnma): density 3.8 g/cm³.", "Measured on ZnSO4 (Pnma): formation enthalpy -983 kJ/mol (powder, standard thermochemical table).", "Measured on ZnSO4 (Pnma): formation enthalpy -983 kJ/mol, or -1.7 eV/atom (298 K).", "Measured on ZnSO4 (Pnma): volume 11.55 Å³/atom (diffraction).", "Measured on ZnSO4 (Pnma): volume 11.48 Å³/atom (diffraction)."], "structure": {"cell": {"a": 4.9, "c": 7.466}, "sites": [["Zn", "2a", 0, 0, 0], ["S", "2c", 0, 0.5, 0.25], ["O", "8g", 0.149, 0.2999, 0.1385]], "relaxed_in": "r²SCAN", "before_relaxation": {"source": "a calculated one from the Alexandria database", "space_group": "I-4", "cell": {"a": 5.013, "c": 7.574}, "sites": [["Zn", "2a", 0, 0, 0], ["S", "2c", 0, 0.5, 0.25], ["O", "8g", 0.1417, 0.2991, 0.1395]]}}, "notes_on_the_results": {"notes": ["Through its 4 O, Zn shares corners with 4 S. Through its 4 O, S shares corners with 4 Zn.", "The crystal lies 15 meV per atom above another structure of this formula, one built by analogy with a form of MgSO₄, in space group Cmcm. That structure has a formation energy of −1.568 eV per atom and 11.1 Å³ per atom, and is listed with 12 atoms in its primitive cell. On its own mesh of k-points, that structure's gap is 4.5 eV in r²SCAN.", "Another structure of this formula, a measured one (COD 9009831) in space group Pnma, lies 12 meV per atom below the crystal.", "The relaxed crystal is itself among the listed phases, one built by analogy with a form of BeSO₄.", "No moments survive from a start with parallel spins.", "The band gap is indirect, from the zone-boundary point k = (0.5, 0.5, 0) to Γ. The least direct gap lies at Γ. Here k is in the reciprocal axes of the conventional cell."]}, "run_times": {"relaxation_and_ground_state": ["The learned potential PET-MAD, first guess at the structure, which DFT may not use (6 atoms): 11 s on 4 vCPUs (AMD EPYC).", "r²SCAN single point, 2 runs (6 atoms): 8 s (432 k-points) and 9 s (5×5×5 k-mesh, spin-polarised) on 4 vCPUs (AMD EPYC).", "r²SCAN relaxation (6 atoms, 5×5×5 k-mesh, 6 steps): 9 s on 4 vCPUs (AMD EPYC).", "r²SCAN single point with band energies, 2 runs (6 atoms, 5×5×5 k-mesh): 6 s (bands at 15 k-points) and 12 s (bands at 87 k-points) on 4 vCPUs (AMD EPYC).", "Together these used 3.7 vCPU-minutes."]}}